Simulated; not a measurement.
{"formula": "SbOF", "space_group": "Pnma", "property": "band gap under pressure", "method": {"name": "r²SCAN+rVV10, from cells of slightly less and more volume with the shape and atoms relaxed, at 0 K", "program": "dft", "known_error": "In our tests of r²SCAN on nine mostly stiff crystals without moments, the gap's dE/d ln V was on average 1.0 eV from the measured one and its dE/dP 7 meV per GPa, though a soft crystal's error per GPa can be many times that."}, "notes": ["Its molecules, chains or layers are only weakly bound to one another, so the modulus, and any slope per GPa, is rough.", "The slopes leave out spin–orbit coupling, which can change them.", "The remaining notes are on the crystal's structure and ground state.", "A crystal with this formula and space group has been made, but this one began from another, predicted structure, and needn't have the same arrangement of atoms.", "The gap in r²SCAN+rVV10 is typically 20 to 30% too narrow, by our tests."], "caution": "Some of these results are doubtful; see the notes after them.", "structure": {"cell": {"a": 12.062, "b": 3.518, "c": 4.068}, "sites": [["Sb", "4c", 0.1474, 0.25, 0.2116], ["O", "4c", 0.251, 0.25, 0.595], ["F", "4c", 0.4125, 0.25, 1.0154]], "relaxed_in": "r²SCAN+rVV10", "starting_structure": "a calculated one from the Materials Project"}, "values": {"gap_slope_with_pressure_meV_per_GPa": -16.7, "gap_slope_with_log_volume_eV": 0.48, "least_direct_gap_slope_with_log_volume_eV": 0.48, "hydrostatic_bulk_modulus_GPa": 28.9}, "ground_state": {"method": "r²SCAN+rVV10", "program": "dft", "energy_above_hull_meV_per_atom": 57, "band_gap_eV": 3.33, "band_gap_with_spin_orbit_eV": 3.27, "magnetic_order": "none"}, "notes_on_the_results": {"notes": ["With 2% less and more volume (steps of 0.02 in ln V), and the shape and atoms relaxed, the pressure changes by +0.63 and −0.53 GPa, which is a bulk modulus of 28.9 GPa. Each 1% of volume changes a by 0.57%, b by 0.00% and c by 0.43%.", "The r²SCAN+rVV10 gap changes by −11 meV when squeezed and by +8 meV when stretched, so dE/d ln V is 0.48 eV and dE/dP is −16.7 meV per GPa.", "The gap stays direct, so the least direct gap has nearly the same slope.", "A small strain leads to a lower energy, so the structure may be unstable, and these results are for it with its symmetry kept.", "A slope of under 1 eV in the volume is within the method's error, so even its sign is unsure.", "The remaining notes are on the crystal's structure and ground state.", "The crystal lies 57 meV per atom above another structure of this formula, a measured one (COD 1528321) in space group Pnma too, whose strongest bonds, judged by their lengths, form chains."]}, "run_times": {"this_property": ["r²SCAN+rVV10 relaxation in a fixed cell, 6 runs (12 atoms, 224 k-points): from 5 s (1 step) to 16 s (6 steps) on 16 vCPUs (AMD EPYC), summing to 65 s.", "r²SCAN+rVV10 single point with band energies, 3 runs (12 atoms, 48 k-points): from 10 s (bands at 42 k-points) to 11 s (bands at 30 k-points) on 4 vCPUs (AMD EPYC), summing to 32 s.", "Together these used 19 vCPU-minutes."]}}